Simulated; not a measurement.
{"formula": "HgBeS2", "space_group": "Pna2_1", "property": "point defect", "of": {"defect": "Al on Be's site"}, "method": {"name": "HSE06 supercell at one k-point, with the atoms held where r²SCAN left them after a search in PBEsol, and corrected for its size", "program": "VASP 6.6.1, with our DFT code for the band gap and the permittivities, and pydefect 0.10.1 for the correction"}, "notes": ["Charges from +1 to −1 were calculated, in a supercell of 64 atoms whose images lie 11.8 Å apart. There, at one mean-value k-point, away from Γ, VASP relaxed twelve defect structures with PBEsol, and then, with r²SCAN, the best at each charge that the defect held. A relaxation stops, often at its first step in the second functional, once it is predicted to gain under 4 meV more in the first or 8 meV in the second, and that gain is counted. One that runs out of steps may have up to 50 meV left. The size correction (after Kumagai and Oba) uses a static permittivity of 12.7 to 13.5 by axis.", "VASP then ran HSE06 on three of the defect's structures and on the perfect cell, with the atoms held. Those are the states that were stable in r²SCAN or might become so, and the hybrid hasn't tested any other charge. The valence-band top is the perfect cell's highest level, moved by r²SCAN's step from its k-point to the true top, and the gap of 2.6 eV is HSE06's by our DFT code. These values leave out spin–orbit coupling, which hardly changes the ground state's gap.", "Only the nearest neighbours are listed, so longer bonds may be left out.", "The remaining notes are on the crystal's structure and ground state.", "The gap in r²SCAN is typically 20 to 30% too narrow, by our tests."], "caution": "Some of these results are doubtful; see the notes after them.", "structure": {"cell": {"a": 6.446, "b": 7.65, "c": 6.249}, "sites": [["Hg", "4a", 0.0867, 0.1249, 0], ["Be", "4a", 0.0701, 0.6254, 0.0065], ["S", "4a", 0.0507, 0.5936, 0.6683], ["S", "4a", 0.1122, 0.1553, 0.5956]], "relaxed_in": "r²SCAN", "starting_structure": "a calculated one from the Alexandria database"}, "values": {"host_band_gap_eV": 2.58, "stable_charges": [1, 0], "transition_levels": [{"charges": "+1/0", "above_valence_band_eV": 2.56, "below_conduction_band_eV": 0.02, "kind": "shallow donor"}]}, "ground_state": {"method": "r²SCAN", "program": "our DFT code", "energy_above_hull_meV_per_atom": 44, "magnetic_order": "none"}, "notes_on_the_results": {"notes": ["As the Fermi level rises through the gap, the defect's charge goes from +1 to 0. (+1/0) is shallow: no deeper state of its electron was found, and a hydrogen-like model with a calculated band mass of 0.26 free-electron masses binds it by roughly 0.021 eV. No negative state was found to be stable in the gap (though the crossing (+1/−1) lies only 0.25 eV inside the conduction band).", "Counting from the valence-band top, the study from r²SCAN's energies, in the same gap, has (+1/0) shallow, about 0.021 eV from the conduction-band bottom by a hydrogen-like model.", "At a charge of +1, it has 4 S at 2.23 Å, where Be had 4 S at 2.11 to 2.13 Å.", "In HSE06 some of the charge is in a band at a charge of 0, so that state is left out.", "These further numbers aren't settled. A state at a charge of 0 isn't counted, since some of the charge is in a band. If it is counted, then by HSE06's own states, at +1, 0 and −1, (+1/0) lies 0.49 eV inside the conduction band. The energy of so spread an electron depends on the cell. At its one k-point, the perfect crystal's lowest empty level lies 0.75 eV above the conduction-band bottom, and the electron gains up to 0.11 eV by exchange with itself.", "A shallow level's depth isn't the hybrid's own, since the model takes its mass and permittivity from the study in r²SCAN. HSE06 often makes so wide a gap too narrow, by a few tenths of an eV or, in the widest, by over 2 eV, so levels may lie further from one edge or both than is given, and one just inside the true gap may be missed."], "on_the_method": {"known_error": "Twenty donors' levels were 0.13 eV from measured ones on average, but the eight deeper than 0.1 eV were 0.3 off and the worst 1.2."}}, "run_times": {"this_property": ["Our DFT code, r²SCAN single point (16 atoms, 36 k-points): 13 s on 4 vCPUs (AMD EPYC).", "Our DFT code, HSE06 single point (16 atoms, 36 k-points): 59 s on 16 vCPUs (AMD EPYC).", "Our DFT code, r²SCAN single point with band energies (16 atoms, 64 k-points, bands at 4 k-points): 16 s on 4 vCPUs (AMD EPYC).", "Our DFT code, r²SCAN DFPT Γ-point phonons, permittivity and Born charges with their ground state (16 atoms, 54 k-points, further k-points of its own for the field's response): 54 s on 16 vCPUs (AMD EPYC).", "pydefect, finite-size charge corrections, 18 runs: 2 to 3 s each on 4 vCPUs, summing to 38 s.", "Its runs, timed or not, include those on the perfect crystal, and the semilocal search for the defect's structures."]}}